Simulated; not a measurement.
{"formula": "Nb3Mn2Fe", "space_group": "P4/mmm", "property": "orbital make-up of the electronic states", "method": {"name": "r²SCAN, with Löwdin's projections of the states", "program": "our DFT code", "known_error": "In our tests on 61 crystals, our DFT code and VASP agreed within 0.05 eV on a centre and 1 point on a share nine times in ten, but another choice of orbitals often changes a share by 10 to 60% of itself, and typically moves a centre by 0.1 eV, or by 0.3 for an early metal's d and 0.7 for a metal's p."}, "notes": ["Our DFT code projects the states on free atoms' orbitals, made orthogonal by Löwdin's method, and our own script averages over energy, so counts and shares are approximate.", "A shell's centre is the mean energy of the middle 80% of its filled states, over all its element's atoms, and its marks are the means around their 10% and 90% points. Its count includes its share of the bonds, so a formally empty shell has one too.", "Energies are from the Fermi level, and states are counted down to −12 eV, or −17 for Nb 4d. A shell may have gaps between its marks, so its centre is a mean and needn't be a level. Weight in a distant band can pull a mark far out, and the centre too.", "Densities of states are of both spins, and are converged to about 5%, except beside narrow peaks and in dips. Those at the Fermi level are averaged over about 0.1 eV, so beside a steep edge they take in its tail.", "The rest of the states lies in shells that aren't named, such as most elements' outer s, or in no orbital, as between the atoms. Most metals' empty p shells aren't projected on, so their neighbours' counts and shares take in part of that weight.", "The remaining notes are on the crystal's structure and ground state.", "r²SCAN puts the magnetic metals Cr, Fe and Co too low in energy beside many of their compounds, so one that has been made can seem unstable, most of all where that element is among its competing phases.", "r²SCAN can give a metal moments that are too large, or that the real one lacks, and can choose the wrong order."], "values": {"filled_shells": {"Nb 4d": {"electrons_per_atom": 4.3, "centre_eV": -2.74, "lower_mark_eV": -4.4, "upper_mark_eV": -1.0}, "Mn 3d": {"electrons_per_atom": 5.9, "centre_eV": -1.93, "lower_mark_eV": -3.6, "upper_mark_eV": -0.8}, "Fe 3d": {"electrons_per_atom": 6.8, "centre_eV": -2.18, "lower_mark_eV": -3.9, "upper_mark_eV": -0.7}}, "states_at_the_fermi_level_per_eV_per_atom": 0.62, "mean_states_per_eV_per_atom_in_ranges_from_the_fermi_level": {"−1.5 to 0 eV": 1.08, "−0.3 to 0 eV": 0.55, "0 to 0.3 eV": 0.55, "0 to 1.5 eV": 1.16}, "shares_at_the_fermi_level_percent": {"Nb 4d": 41, "Mn 3d": 24, "Fe 3d": 21, "the rest": 14}, "states_at_the_fermi_level_per_eV_per_atom_of_its_element": {"Nb 4d": 0.5, "Mn 3d": 0.45, "Fe 3d": 0.77}}, "structure": {"cell": {"a": 3.055, "c": 9.197}, "sites": [["Nb", "1a", 0, 0, 0], ["Nb", "2g", 0, 0, 0.3314], ["Mn", "2h", 0.5, 0.5, 0.1657], ["Fe", "1d", 0.5, 0.5, 0.5]], "relaxed_in": "r²SCAN", "starting_structure": "a calculated one from the Alexandria database"}, "ground_state": {"method": "r²SCAN", "program": "our DFT code", "energy_above_hull_meV_per_atom": 81, "magnetic_order": "ferromagnetic"}, "notes_on_the_results": {"notes": ["Within 1.5 eV of the Fermi level the density of states, per eV and atom and averaged over about 0.1 eV, is highest (2.31) at +1.10 eV. Within 1.5 eV of the Fermi level it is lowest (0.50) at +0.20 eV."]}, "run_times": {"this_property": ["Our DFT code, r²SCAN single point with density of states (6 atoms, 576 k-points, 3,087-point k-mesh for the density of states, spin-polarised): 31 s on 16 vCPUs (AMD EPYC)."]}}